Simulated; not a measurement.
{"formula": "TiS3", "space_group": "P2_1/m", "property": "the band gap in the modified Becke–Johnson potential, a semilocal stand-in for a hybrid", "method": {"name": "the mBJ potential, starting from the crystal as relaxed in r²SCAN+rVV10", "program": "VASP 6.6.1", "run_in": "mBJ", "in_general": "Tran and Blaha's potential (2009) is made for gaps. It is self-consistent on the ground state's structure and magnetic order, without spin–orbit coupling. In our tests against measured gaps, it erred by 0.2 eV without bias for 29 common s–p semiconductors, where r²SCAN was 0.55 too low. mBJ averaged 0.7 too low for wide-gap insulators, 0.4 for empty d shells and 1.3 for copper(I). Open d shells can be far off. VASP gives the potential and its levels, and our own scripts find the band edges.", "caveats": ["The authors of mBJ fitted its two parameters to the measured band gaps of 23 solids, and this crystal may have been among them."]}, "structure": {"cell": {"a": 4.996, "b": 3.402, "c": 8.818, "beta": 97.44}, "sites": [["Ti", "2e", 0.2155, 0.25, 0.3476], ["S", "2e", 0.0293, 0.25, 0.822], ["S", "2e", 0.6227, 0.25, 0.8254], ["S", "2e", 0.7381, 0.25, 0.4498]], "relaxed_in": "r²SCAN+rVV10", "starting_structure": "a measured one from the Crystallography Open Database"}, "values": {"band_gap_in_mBJ_in_eV": 0.75, "excess_of_the_least_direct_gap_over_the_band_gap_in_mBJ_in_eV": 0.02}, "notes_on_the_results": {"notes": ["Band gap in mBJ, by VASP, on the structure that r²SCAN+rVV10 gave: 0.75 eV, indirect, from Γ to the zone-boundary point k = (0, 0, 0.5). The least direct gap is 0.76 eV, at the zone-boundary point k = (0, 0, 0.5). Here k is in the reciprocal axes of the conventional cell.", "The potential's strength c, which follows from the cell's mean of |∇ρ|/ρ, is 1.24. Becke and Johnson's own potential has c = 1.", "Band gap in r²SCAN+rVV10 itself, by our DFT code in the ground state: 0.48 eV, indirect, from Γ to the zone-boundary point k = (0, 0, 0.5)."]}, "run_times": {"this_calculation": ["VASP, mBJ ground state and band-edge search (8 atoms, 126 k-points): 3.0 min on 16 vCPUs (AMD EPYC)."]}}